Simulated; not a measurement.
{"formula": "LaBO3", "space_group": "Ama2", "property": "spin–orbit splittings at the band edges", "method": {"name": "r²SCAN with spin–orbit coupling", "program": "dft", "known_error": "In our tests on 11 semiconductors with no atom heavier than tellurium, r²SCAN's split-off energies were typically 5% under the measured ones (in Carrier and Wei, arXiv:cond-mat/0403409), while its gaps are usually too narrow, and its spin splittings have had only one test against measurement (Sakano et al., arXiv:1205.3005)."}, "notes": ["The bands, and so the gap, were made self-consistent with spin–orbit coupling, with no atom moved.", "Coordinates of k are in the reciprocal axes of the conventional cell.", "The remaining notes are on the crystal's structure and ground state.", "The gap in r²SCAN is typically 20 to 30% too narrow, by our tests."], "structure": {"cell": {"a": 8.984, "b": 6.925, "c": 4.432}, "sites": [["La", "4a", 0, 0, 0], ["B", "4b", 0.25, 0.1368, 0.4198], ["O", "4b", 0.25, 0.0669, 0.1298], ["O", "8c", 0.1115, 0.1699, 0.5474]], "relaxed_in": "r²SCAN", "starting_structure": "a calculated one from the Alexandria database"}, "values": {"r²SCAN_gap_without_the_coupling_eV": 4.7, "r²SCAN_gap_with_the_coupling_eV": 4.7, "valence_top_at": "zone-boundary point k = (0, 1, 0)", "conduction_bottom_at": "Γ", "valence_spin_splitting_meV": 0, "valence_spin_splitting_coefficient_α_eV_Å": "under 0.05", "conduction_spin_splitting_meV": 0, "conduction_spin_splitting_coefficient_α_eV_Å": "under 0.05"}, "ground_state": {"method": "r²SCAN", "program": "dft", "energy_above_hull_meV_per_atom": 82, "magnetic_order": "none"}, "notes_on_the_results": {"notes": ["Without the coupling, neither edge is a threefold level that lies clear of the other bands, so no split-off energy is given.", "Spins at the valence edge: the band's two branches lie within 1 meV of each other. Near the zone-boundary point k = (0, 1, 0) they have no splitting that is linear in k, or one with a coefficient under 0.05 eV Å. The fit gives about 0.025, which is too small to be resolved here.", "Spins at the conduction edge: the band's two branches lie within 1 meV of each other. Near Γ they have no splitting that is linear in k, or one with a coefficient under 0.05 eV Å. The fit gives about 0.028, which is too small to be resolved here.", "The remaining notes are on the crystal's structure and ground state.", "The crystal lies 82 meV per atom above another structure of this formula, a measured one (COD 2208746) in space group Pnma."]}, "run_times": {"this_property": ["r²SCAN+SOC single point with band energies (10 atoms, 64 k-points, with a search for the band edges over many further k-points): 26 s on 16 vCPUs (Intel Xeon)."]}}